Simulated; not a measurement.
{"formula": "CsPbTaO4", "space_group": "P2_1/m", "property": "spin–orbit splittings at the band edges", "method": {"name": "r²SCAN with spin–orbit coupling", "program": "dft", "known_error": "In our tests on 11 semiconductors with no atom heavier than tellurium, r²SCAN's split-off energies were typically 5% under the measured ones (in Carrier and Wei, arXiv:cond-mat/0403409), while its gaps are usually too narrow, and its spin splittings have had only one test against measurement (Sakano et al., arXiv:1205.3005)."}, "notes": ["The bands, and so the gap, were made self-consistent with spin–orbit coupling, with no atom moved.", "The crystal has an inversion, which with time reversal keeps every level twofold, so no band's spins are split.", "Coordinates of k are in the reciprocal axes of the conventional cell.", "The remaining notes are on the crystal's structure and ground state.", "In a wide-gap oxide of Ti, V, Nb, Ta, Mo or W, the gap in r²SCAN+rVV10 is typically 0 to 15% below the measured edge of absorption, by our tests.", "With spin–orbit coupling a gap in r²SCAN+rVV10 is usually too narrow, so it needn't be nearer the real one than the gap without."], "caution": "The crystal's structure or ground state is in some doubt; see the notes after the results.", "values": {"r²SCAN_gap_without_the_coupling_eV": 3.68, "r²SCAN_gap_with_the_coupling_eV": 3.51, "valence_top_at": "zone-boundary point k = (0.5, 0, 0)", "conduction_bottom_at": "near k = (0.5, 0.23, −0.5)", "valence_spin_splitting_meV": 0, "valence_spin_splitting_coefficient_α_eV_Å": 0, "conduction_spin_splitting_meV": 0, "conduction_spin_splitting_coefficient_α_eV_Å": 0}, "structure": {"cell": {"a": 5.807, "b": 6.291, "c": 8.853, "beta": 116.41}, "sites": [["Cs", "2e", 0.0958, 0.25, 0.4115], ["Pb", "2e", 0.3759, 0.25, 0.0729], ["Ta", "2e", 0.7484, 0.25, 0.7968], ["O", "2e", 0.9641, 0.25, 0.7007], ["O", "2e", 0.9595, 0.25, 0.0297], ["O", "4f", 0.4543, 0.5033, 0.2667]], "relaxed_in": "r²SCAN+rVV10", "starting_structure": "a calculated one from the Alexandria database"}, "ground_state": {"method": "r²SCAN+rVV10", "program": "dft", "energy_above_hull_meV_per_atom": 126, "magnetic_order": "none"}, "notes_on_the_results": {"notes": ["Without the coupling, neither edge is a threefold level that lies clear of the other bands, so no split-off energy is given.", "The remaining notes are on the crystal's structure and ground state.", "The crystal's relaxation moved far from the starting structure."]}, "run_times": {"this_property": ["r²SCAN single point (14 atoms, 36 k-points): 16 s on 4 vCPUs (Intel Xeon).", "r²SCAN single point (14 atoms, 150 k-points): 11 s on 16 vCPUs (Intel Xeon).", "r²SCAN single point with band energies (14 atoms, 36 k-points, bands at 100 k-points): 11 s on 16 vCPUs (Intel Xeon).", "r²SCAN single point with band energies, 2 runs (14 atoms, 36 k-points): 18 s (bands at 30 k-points) and 22 s (bands at 15 k-points) on 4 vCPUs (Intel Xeon).", "r²SCAN+SOC single point with band energies (14 atoms, 36 k-points, with a search for the band edges over many further k-points): 18 s on 16 vCPUs (Intel Xeon).", "Together these used 14 vCPU-minutes."]}}